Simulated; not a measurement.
{"formula": "CaMg2As2", "space_group": "P-3m1", "property": "point defect", "of": {"defect": "Al on Mg's site"}, "method": {"name": "DD-RSH-CAM supercell at one k-point, with the atoms held where r²SCAN left them after a search in PBEsol, and corrected for its size", "program": "VASP 6.6.1, with our DFT code for the band gap and the permittivities, and pydefect 0.10.1 for the correction", "known_error": "Seventeen donors' levels were 0.19 eV from measured ones on average, but the six deeper than 0.1 eV were 0.4 off and the worst 1.7."}, "notes": ["Charges from +1 to −1 were calculated, in a supercell of 50 atoms whose images lie 10.4 Å apart. There, at one mean-value k-point, away from Γ, VASP relaxed ten defect structures with PBEsol, and then, with r²SCAN, the best at each charge that the defect held. A relaxation stops, often at its first step in the second functional, once it is predicted to gain under 4 meV more in the first or 8 meV in the second, and that gain is counted. One that runs out of steps may have up to 50 meV left. The size correction (after Kumagai and Oba) uses a static permittivity of 13.2 to 15.6 by axis.", "Only the nearest neighbours are listed, so longer bonds may be left out.", "A shallow level's depth isn't the hybrid's own, since the model takes its mass and permittivity from the study in r²SCAN.", "The remaining notes are on the crystal's structure and ground state.", "The gap in r²SCAN is typically 20 to 30% too narrow, by our tests."], "caution": "Some of these results are doubtful; see the notes after them.", "values": {"host_band_gap_eV": 2.11, "stable_charges": [1, 0], "transition_levels": [{"charges": "+1/0", "above_valence_band_eV": 2.08, "below_conduction_band_eV": 0.03, "kind": "shallow donor"}]}, "structure": {"cell": {"a": 4.347, "c": 7.117}, "sites": [["Ca", "1a", 0, 0, 0], ["Mg", "2d", "1/3", "2/3", 0.3662], ["As", "2d", "1/3", "2/3", 0.7492]], "relaxed_in": "r²SCAN", "starting_structure": "a measured one from the Crystallography Open Database"}, "ground_state": {"method": "r²SCAN", "program": "our DFT code", "energy_above_hull_meV_per_atom": 0, "magnetic_order": "none"}, "notes_on_the_results": {"notes": ["VASP then ran DD-RSH-CAM on two of the defect's structures and on the perfect cell, with the atoms held. Those are the states that were stable in r²SCAN or might become so, and the hybrid hasn't tested any other charge. The valence-band top is the perfect cell's highest level, moved by r²SCAN's step from its k-point to the true top, and the gap of 2.1 eV is DD-RSH-CAM's by our DFT code. DD-RSH-CAM's share of exact exchange falls from 100% at short range to 13% at long range, which is the inverse of the crystal's electronic permittivity, and is half way between at 0.4 Å.", "As the Fermi level rises through the gap, the defect's charge goes from +1 to 0. (+1/0) is shallow: no deeper state of its electron was found, and a hydrogen-like model with a calculated band mass of 0.39 free-electron masses binds it by roughly 0.028 eV. No negative state was found to be stable in the gap.", "Counting from the valence-band top, the study from r²SCAN's energies, in HSE06's gap of 1.9 eV, has (+1/0) shallow, about 0.028 eV from the conduction-band bottom by a hydrogen-like model.", "At a charge of +1, it has 4 As at 2.52 to 2.56 Å and 3 Mg at 3.16 Å, where Mg had 4 As at 2.64 to 2.73 Å and 3 Mg at 3.15 Å.", "In DD-RSH-CAM some of the charge is in a band at a charge of 0, so that state is left out.", "At a charge of −1 the extra electrons spread widely from each of the search's usual starting structures that settled in PBEsol, whose conduction band lies too low. So four distorted starting structures were relaxed again at a k-point where that band lies 0.43 eV higher. None gave a settled structure with those electrons localised in the gap. A DX centre isn't ruled out.", "These further numbers aren't settled. A state at a charge of 0 isn't counted, since some of the charge is in a band. If it is counted, then by DD-RSH-CAM's own states, at +1 and 0, (+1/0) lies 0.29 eV below the conduction-band bottom. The energy of so spread an electron depends on the cell. At its one k-point, the perfect crystal's lowest empty level lies 0.15 eV above the conduction-band bottom, and the electron gains up to 0.23 eV by exchange with itself."]}, "run_times": {"this_property": ["Our DFT code, r²SCAN DFPT permittivity and Born charges with their ground state (5 atoms, 144 k-points, further k-points of its own for the field's response): 34 s on 4 vCPUs (AMD EPYC 9R45).", "Our DFT code, RPA@r²SCAN dielectric matrix at one q-point with its ground state (5 atoms, 9 k-points, 1,046 empty bands, 150 eV screening cutoff): 14 s on 16 vCPUs (AMD EPYC).", "Our DFT code, DD-RSH-CAM single point (5 atoms, 108 k-points): 19 s on 16 vCPUs (AMD EPYC).", "Our DFT code, DD-RSH-CAM's screened stand-in single point with band energies (5 atoms, 108 k-points, bands at 2 k-points): 24 s on 16 vCPUs (AMD EPYC).", "Our DFT code, r²SCAN single point (5 atoms, 108 k-points): 4 s on 4 vCPUs (AMD EPYC).", "Our DFT code, HSE06 single point with band energies (5 atoms, 108 k-points, bands at 2 k-points): 23 s on 16 vCPUs (AMD EPYC).", "Our DFT code, r²SCAN single point with band energies (5 atoms, 196 k-points, bands at 4 k-points): 5 s on 4 vCPUs (AMD EPYC).", "Our DFT code, r²SCAN DFPT Γ-point phonons, permittivity and Born charges with their ground state (5 atoms, 144 k-points, 405-point k-mesh for the density and further k-points of its own for the field's response): 19 s on 16 vCPUs (AMD EPYC).", "pydefect, finite-size charge corrections, 10 runs: 2 to 3 s each on 4 vCPUs, summing to 21 s.", "Its runs, timed or not, include those on the perfect crystal, and the semilocal search for the defect's structures."]}}